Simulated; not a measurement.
{"material": "amorphous SiO₂/largely crystalline HfO₂ with an oxide layer of 50% Lu and 50% Sr", "family": "dipole layers between amorphous silica and largely crystalline hafnia", "design": {"dopant": "Sr", "codopant": "Lu", "share": 50}, "added_cations_1e14_per_cm2": {"Lu": 3.63, "Sr": 3.63}, "method": "Learned potentials made this structure. NEP89 quenched the two films, and PET-MAD relaxed them, and then, with every mass set to 25 u, melted the middle of the stack at 5000 K, held it at 3200 K for 4.5 ps, cooled it to 1400 K in 9 ps and then to 100 K, and relaxed it. r²SCAN at 500 eV (PAW, Γ point, dipole correction) then relaxed it for up to 12 steps, towards 0.12 eV/Å. Atoms tagged 0 stayed where the potentials put them, and those tagged 2 moved as one body. The undoped stacks' and crystalline oxides' values were calculated beforehand in the DFT code, with the same PAW files. A threshold shift is the vacuum step of a blank, which is the same stack with a layer of HfO₂, less this stack's.", "check_against_measurements": "This method missed its check: for six elements, differences between mean shifts were 0.32 V off, where 0.25 was allowed and predicting no change gives 0.44. That supports a large change's direction, and not its size. The other quantities are unchecked. No measured shift was compared for Lu. Measured with Sr alone, in other stacks: the most negative of five caps of unknown dose (Kirsch et al., Applied Physics Letters, 2008), whose shifts were 0.25 to 0.6 V in size (Sivasubramani et al., VLSI Symposium 2007).", "limits": "There is no silicon channel, gate metal or fixed charge, and the layer was put at the interface by hand. The potentials have no explicit long-range electrostatics. PET-MAD's energies favour large dipoles more than r²SCAN's do, so it probably exaggerates differences between layers. The slab's free faces can set its gap. The melt's height is fixed by an assumed volume for each oxide, which the added thickness mostly repeats.", "note": "This is one small glass. Its step scatters from glass to glass by 0.6 to 1.2 V, depending on the layer, so only the mean of many is a prediction. A state's shares are as the DFT code divides it among the atoms, and another division would give other shares.", "zero_of_the_shifts": "The blank only adds HfO₂ to HfO₂, which should shift nothing, yet its vacuum step lies 0.26 ± 0.05 V from that of the stack with no layer, for an unknown cause. So the zero of these shifts is unsure by about that much, and those from the blank were mostly more negative than the measured ones.", "threshold_shift_of_all_cells_V": {"mean": -0.801, "standard_error": 0.08, "cells": 128, "mean_from_the_stack_with_no_layer": -0.537}, "r2SCAN": {"vacuum_step_hafnia_less_silica_eV": 0.578, "slab_gap_eV": 3.444, "highest_filled_state_shares": {"O": 0.95, "Si": 0.0, "Hf": 0.05, "Lu": 0.0, "Sr": 0.0}, "lowest_empty_state_shares": {"O": 0.64, "Si": 0.14, "Hf": 0.01, "Lu": 0.14, "Sr": 0.08}, "threshold_shift_V": -1.993, "largest_force_left_eV_per_angstrom": 0.12, "dopants": {"Lu": {"effective_coordination_number": 4.94, "oxygen_bond_angstrom": 2.19, "share_of_its_oxygens_on_Si": 0.44, "share_of_its_oxygens_on_Hf": 0.56}, "Sr": {"effective_coordination_number": 4.51, "oxygen_bond_angstrom": 2.5, "share_of_its_oxygens_on_Si": 0.69, "share_of_its_oxygens_on_Hf": 0.38}}, "Si_O_Si_bridges": 41, "oxygens_on_one_Si": 14, "O_O_bonds": 0}, "structure_from_the_learned_potentials": {"cell_angstrom": [10.5, 10.5, 29.0], "elements": "O O O O O Si Si O Si Si Si O Si Si O O O Si O Si Si O O Si Si Si O O O O O Si O O O O O O O O Si O O O Si O O O O O O O O Si O O O Si Si O Si Si Si O Si O Si O O O O O Hf O O O Hf O Hf O O O O O O O Hf O O O Hf Hf O O O O Hf O O O O O O Hf Hf O Hf O Hf O O Hf O O Hf Hf O O Hf O Hf O Hf O Hf O Hf O O Hf O Hf O O Hf O O O O O O O Hf Hf O Lu O O Sr O O Lu O Lu O O Sr Sr Lu O Sr O", "tags": "101011000000111100101101001100010011001110100001010111001011010010110110211222221212112212212221212111111112222111222112211211122212121221211211111111111111111111", "positions_angstrom": [[9.882, 7.1, 10.414], [6.463, 9.793, 5.318], [4.086, 4.598, 13.865], [7.145, 3.904, 5.698], [8.542, 5.962, 12.284], [9.356, 0.681, 9.08], [5.062, 9.721, 6.156], [4.737, 3.018, 6.242], [2.286, 0.317, 6.235], [1.471, 7.931, 7.504], [6.609, 5.971, 8.591], [3.157, 4.156, 7.972], [9.849, 5.721, 11.312], [7.128, 6.587, 11.766], [1.346, 8.2, 9.116], [7.605, 0.065, 15.566], [5.326, 6.929, 8.216], [5.747, 4.28, 6.433], [4.895, 9.506, 12.19], [3.699, 2.698, 7.431], [0.233, 8.501, 10.338], [9.646, 8.99, 15.706], [3.79, 0.089, 5.599], [8.073, 9.178, 16.251], [8.681, 3.822, 6.266], [6.807, 9.943, 8.585], [9.867, 9.822, 9.838], [4.684, 3.41, 11.141], [4.597, 8.189, 6.046], [6.177, 4.528, 7.984], [0.676, 4.201, 8.61], [3.959, 2.302, 10.225], [8.748, 3.639, 7.886], [8.982, 10.395, 5.378], [0.671, 5.342, 12.166], [6.764, 6.113, 10.223], [1.889, 9.407, 6.947], [8.011, 6.479, 7.87], [9.837, 2.072, 9.782], [7.724, 0.721, 9.025], [2.16, 4.364, 9.193], [4.516, 2.015, 8.65], [6.941, 7.924, 16.06], [9.978, 0.842, 7.594], [9.97, 1.032, 5.979], [5.452, 10.163, 7.695], [8.366, 7.775, 5.555], [2.42, 3.034, 10.181], [2.732, 6.909, 7.252], [1.049, 8.694, 11.688], [0.962, 0.732, 5.371], [2.66, 10.482, 13.47], [3.741, 0.932, 11.074], [3.982, 0.353, 12.651], [9.45, 2.54, 5.619], [2.49, 1.681, 7.109], [6.06, 5.935, 12.816], [7.912, 9.303, 5.896], [6.461, 9.607, 11.594], [6.266, 9.281, 9.954], [9.066, 6.73, 6.61], [4.629, 6.123, 13.597], [4.341, 6.862, 6.906], [4.889, 5.607, 6.002], [5.205, 7.952, 16.206], [9.337, 5.275, 5.928], [9.768, 3.572, 9.142], [7.152, 8.173, 12.02], [0.046, 7.358, 6.94], [2.567, 5.62, 10.089], [9.31, 4.51, 10.366], [7.828, 9.237, 7.53], [9.647, 9.335, 22.142], [1.903, 5.968, 19.025], [4.528, 7.36, 17.638], [0.26, 0.585, 21.863], [6.979, 7.585, 23.234], [5.828, 2.335, 23.673], [4.388, 2.333, 22.153], [3.019, 9.326, 23.615], [3.967, 4.041, 18.114], [0.575, 5.835, 23.679], [9.935, 2.005, 15.738], [5.828, 5.838, 23.673], [4.727, 6.972, 14.947], [9.348, 2.373, 20.07], [6.98, 4.086, 23.239], [3.018, 5.83, 23.627], [4.04, 0.847, 17.897], [0.261, 4.083, 21.866], [9.645, 2.335, 22.145], [3.118, 7.588, 19.439], [2.982, 0.583, 21.668], [5.508, 4.083, 21.857], [3.019, 2.326, 23.632], [7.096, 6.723, 18.846], [9.646, 5.835, 22.142], [4.172, 2.287, 20.052], [0.576, 2.332, 23.682], [9.869, 6.081, 15.504], [7.896, 2.262, 17.99], [2.545, 2.538, 15.901], [1.773, 2.001, 19.133], [5.606, 2.109, 18.45], [0.392, 5.707, 17.221], [5.821, 5.163, 16.537], [0.24, 9.429, 17.566], [5.509, 7.581, 21.847], [4.391, 5.831, 22.152], [2.985, 7.571, 21.667], [8.267, 2.339, 23.611], [8.732, 7.552, 19.442], [4.795, 1.361, 13.604], [4.286, 5.96, 20.028], [1.728, 7.58, 23.252], [1.726, 4.08, 23.258], [8.236, 4.085, 21.654], [10.261, 7.462, 18.072], [5.55, 5.587, 18.454], [8.235, 0.589, 21.654], [6.976, 0.586, 23.236], [9.442, 5.74, 20.032], [3.048, 0.455, 19.516], [8.267, 9.336, 23.603], [2.519, 3.937, 19.438], [0.978, 3.893, 17.902], [7.851, 2.009, 16.023], [2.983, 4.073, 21.674], [0.577, 9.333, 23.68], [4.392, 9.331, 22.145], [4.704, 9.399, 15.907], [1.728, 0.581, 23.254], [8.902, 4.786, 17.541], [0.264, 7.586, 21.858], [8.449, 4.016, 19.366], [5.828, 9.335, 23.666], [8.268, 5.839, 23.606], [4.144, 9.262, 20.068], [8.238, 7.583, 21.651], [9.433, 9.371, 20.069], [6.461, 3.939, 19.25], [5.506, 0.585, 21.851], [0.935, 2.005, 17.079], [8.468, 0.613, 19.425], [5.731, 2.097, 16.394], [7.878, 5.396, 15.784], [1.468, 0.023, 16.366], [1.878, 9.2, 18.839], [6.505, 2.726, 12.706], [3.468, 6.625, 12.574], [8.334, 9.288, 17.876], [3.607, 4.406, 16.012], [7.668, 3.537, 14.773], [3.982, 0.828, 15.678], [7.178, 0.444, 11.981], [2.014, 5.823, 15.996], [0.36, 0.236, 14.186], [0.986, 6.98, 14.057], [2.846, 4.598, 11.957], [6.521, 0.619, 19.325], [3.352, 8.083, 10.674], [10.143, 0.69, 18.142]]}, "structure_after_r2SCAN": {"cell_angstrom": [10.5, 10.5, 29.0], "elements": "O O O O O Si Si O Si Si Si O Si Si O O O Si O Si Si O O Si Si Si O O O O O Si O O O O O O O O Si O O O Si O O O O O O O O Si O O O Si Si O Si Si Si O Si O Si O O O O O Hf O O O Hf O Hf O O O O O O O Hf O O O Hf Hf O O O O Hf O O O O O O Hf Hf O Hf O Hf O O Hf O O Hf Hf O O Hf O Hf O Hf O Hf O Hf O O Hf O Hf O O Hf O O O O O O O Hf Hf O Lu O O Sr O O Lu O Lu O O Sr Sr Lu O Sr O", "tags": "101011000000111100101101001100010011001110100001010111001011010010110110211222221212112212212221212111111112222111222112211211122212121221211211111111111111111111", "positions_angstrom": [[9.875, 7.044, 10.336], [6.463, 9.793, 5.318], [4.256, 4.392, 13.652], [7.145, 3.904, 5.698], [8.616, 5.937, 12.284], [9.326, 0.678, 9.071], [5.062, 9.721, 6.156], [4.737, 3.018, 6.242], [2.286, 0.317, 6.235], [1.471, 7.931, 7.504], [6.609, 5.971, 8.591], [3.157, 4.156, 7.972], [9.885, 5.688, 11.283], [7.22, 6.558, 11.724], [1.326, 8.209, 9.108], [7.995, -0.287, 15.211], [5.326, 6.929, 8.216], [5.747, 4.28, 6.433], [5.004, 9.404, 12.048], [3.699, 2.698, 7.431], [0.166, 8.475, 10.297], [9.965, 8.581, 15.396], [3.79, 0.089, 5.599], [8.394, 8.817, 15.929], [8.681, 3.822, 6.266], [6.807, 9.943, 8.585], [9.807, 9.792, 9.788], [4.647, 3.342, 11.093], [4.597, 8.189, 6.046], [6.177, 4.528, 7.984], [0.676, 4.201, 8.61], [3.929, 2.239, 10.193], [8.748, 3.639, 7.886], [8.982, 10.395, 5.378], [0.721, 5.302, 12.084], [6.83, 6.096, 10.193], [1.889, 9.407, 6.947], [8.011, 6.479, 7.87], [9.837, 2.056, 9.774], [7.697, 0.755, 8.977], [2.16, 4.337, 9.194], [4.516, 2.015, 8.65], [7.232, 7.587, 15.738], [9.978, 0.842, 7.594], [9.97, 1.032, 5.979], [5.452, 10.163, 7.695], [8.366, 7.775, 5.555], [2.386, 2.964, 10.136], [2.732, 6.909, 7.252], [0.928, 8.676, 11.675], [0.962, 0.732, 5.371], [2.78, 10.157, 13.246], [3.734, 0.815, 10.943], [4.055, 0.213, 12.485], [9.45, 2.54, 5.619], [2.49, 1.681, 7.109], [6.132, 5.846, 12.677], [7.912, 9.303, 5.896], [6.575, 9.536, 11.533], [6.375, 9.18, 9.908], [9.066, 6.73, 6.61], [4.723, 5.948, 13.473], [4.341, 6.862, 6.906], [4.889, 5.607, 6.002], [5.514, 7.688, 15.998], [9.337, 5.275, 5.928], [9.771, 3.56, 9.139], [7.293, 8.136, 11.993], [0.046, 7.358, 6.94], [2.595, 5.577, 10.084], [9.3, 4.48, 10.36], [7.828, 9.237, 7.53], [9.973, 8.942, 21.808], [2.209, 5.581, 18.725], [4.86, 7.07, 17.408], [0.585, 0.192, 21.528], [7.304, 7.192, 22.899], [6.153, 1.942, 23.338], [4.713, 1.94, 21.819], [3.345, 8.934, 23.281], [4.264, 3.661, 17.827], [0.9, 5.442, 23.344], [10.2, 1.688, 15.445], [6.153, 5.445, 23.338], [4.85, 6.75, 14.818], [9.656, 1.983, 19.737], [7.305, 3.693, 22.904], [3.343, 5.437, 23.292], [4.334, 0.503, 17.602], [0.586, 3.69, 21.532], [9.97, 1.942, 21.811], [3.428, 7.207, 19.143], [3.308, 0.19, 21.333], [5.833, 3.69, 21.522], [3.344, 1.932, 23.297], [7.418, 6.347, 18.462], [9.971, 5.442, 21.807], [4.485, 1.906, 19.733], [0.901, 1.939, 23.348], [10.116, 5.73, 15.262], [8.185, 1.887, 17.673], [2.773, 2.226, 15.628], [2.08, 1.605, 18.82], [5.91, 1.75, 18.133], [0.633, 5.319, 16.991], [6.041, 4.831, 16.205], [0.547, 9.072, 17.325], [5.834, 7.188, 21.513], [4.716, 5.438, 21.818], [3.31, 7.178, 21.332], [8.592, 1.946, 23.276], [9.029, 7.159, 19.141], [4.827, 1.246, 13.413], [4.606, 5.584, 19.707], [2.053, 7.187, 22.918], [2.051, 3.687, 22.924], [8.561, 3.692, 21.319], [10.558, 7.103, 17.775], [5.851, 5.221, 18.139], [8.56, 0.196, 21.319], [7.302, 0.193, 22.902], [9.758, 5.348, 19.686], [3.356, 0.067, 19.219], [8.592, 8.943, 23.269], [2.817, 3.542, 19.155], [1.235, 3.513, 17.656], [8.118, 1.665, 15.715], [3.308, 3.68, 21.34], [0.902, 8.94, 23.345], [4.718, 8.938, 21.81], [5.085, 9.149, 15.657], [2.053, 0.188, 22.92], [9.173, 4.39, 17.23], [0.589, 7.193, 21.524], [8.742, 3.622, 19.062], [6.153, 8.942, 23.332], [8.593, 5.446, 23.271], [4.459, 8.881, 19.739], [8.563, 7.19, 21.316], [9.775, 8.988, 19.713], [6.759, 3.578, 18.921], [5.831, 0.192, 21.517], [1.186, 1.655, 16.801], [8.753, 0.228, 19.113], [6.024, 1.718, 16.072], [8.132, 5.08, 15.508], [1.75, -0.329, 16.083], [2.189, 8.838, 18.544], [6.536, 2.662, 12.598], [3.499, 6.485, 12.542], [8.626, 8.935, 17.547], [3.816, 4.081, 15.783], [7.935, 3.227, 14.492], [4.176, 0.499, 15.468], [7.267, 0.396, 11.862], [2.234, 5.488, 15.739], [0.467, -0.072, 13.905], [1.13, 6.931, 14.051], [2.825, 4.49, 11.949], [6.81, 0.252, 19.0], [3.245, 8.059, 10.789], [10.416, 0.331, 17.828]]}, "run_times": ["melt and quench of 2 cells with the learned potential PET-MAD, 64 runs (162 atoms): 1,963 to 6,374 s each on 4 vCPUs (AMD EPYC, Intel Xeon).", "r²SCAN relaxation, 128 runs (162 atoms): 132 to 959 s each on 16 vCPUs (AMD EPYC, Intel Xeon).", "HSE06 single point, 4 runs (162 atoms): 443 to 1,154 s each on 16 vCPUs (AMD EPYC, Intel Xeon)."]}